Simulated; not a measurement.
{"formula": "AgAl(SO4)2", "space_group": "C2/m", "property": "surface energy and band edges", "of": {"face": "(1 1 1)", "termination": "half a plane of AgO2, with SO at 1.31 Å beneath it as cut"}, "method": {"name": "r²SCAN on a slab", "program": "dft"}, "notes": ["The cut leaves half of one plane on each side, and a face that ends in a whole plane can have very different values.", "The cut breaks 7.6 Ag–O (2.43 to 2.65 Å) and 5.1 Al–O (1.91 Å) bonds per nm², for the two new faces together.", "The slab is bare and stoichiometric. A learned potential (PET-OMat) chose its cut and starting positions, from which r²SCAN relaxed it, with its middle held.", "The remaining notes are on the crystal's structure and ground state.", "r²SCAN puts Cu's and Ag's filled d levels too high, so such a compound's gap is typically 0.8 to 1.5 eV too narrow, and can close."], "caution": "Some of these results are doubtful; see the notes after them.", "values": {"surface_energy_J_per_m2": null, "ionisation_energy_eV": null, "electron_affinity_eV": null}, "structure": {"cell": {"a": 7.917, "b": 5.048, "c": 7.249, "beta": 88.93}, "sites": [["Ag", "2a", 0, 0, 0], ["Al", "2c", 0, 0, 0.5], ["S", "4i", 0.3564, 0, 0.29], ["O", "4i", 0.2275, 0, 0.4394], ["O", "4i", 0.2888, 0, 0.1065], ["O", "8j", 0.0347, 0.2613, 0.6851]], "relaxed_in": "r²SCAN", "starting_structure": "a calculated one, made by putting other elements into a structure from the Materials Project or the Crystallography Open Database and relaxing it with the learned potential PET-OMat", "slab": {"atoms": 144, "thickness_A": 22.1, "surface_cell": {"a": 8.83, "b": 9.39, "gamma": 108.7}}}, "ground_state": {"method": "r²SCAN", "program": "dft", "energy_above_hull_meV_per_atom": 5, "magnetic_order": "none"}, "notes_on_the_results": {"notes": ["More than 3.5 Å below the face, neighbouring atoms move 0.5 Å against each other as the slab relaxes, so it may no longer be a piece of this crystal. So its figures are unreliable, and none is given as a value."], "on_the_method": {"known_error": "None applies, since it gives no value."}}, "run_times": {"this_property": ["The learned potential PET-OMat, first guess at the structure, which DFT may not use (12 atoms): 9 s on 4 vCPUs (AMD EPYC).", "The learned potential PET-OMat, screening and relaxations of candidate slabs, 3 runs (at most 128 atoms): from 2.3 min (1 face) to 12 min (13 faces) on 16 vCPUs (AMD EPYC), summing to 20 min.", "r²SCAN relaxation in a fixed cell, 6 runs (cell with vacuum): from 30 s (36 atoms, 12 k-points, 9 steps) to 2.0 min (144 atoms, 4 k-points, 8 steps) on 16 vCPUs (Intel Xeon), summing to 7.3 min.", "r²SCAN single point, 7 runs (cell with vacuum): from 10 s (48 atoms, 6 k-points) to 69 s (144 atoms, 9 k-points) on 16 vCPUs, summing to 3.9 min.", "r²SCAN single point, 4 runs: from 10 s (12 atoms, 90 k-points) to 32 s (36 atoms, 6 k-points, cell with vacuum) on 4 vCPUs (Intel Xeon), summing to 90 s.", "r²SCAN single point with band energies, 3 runs (cell with vacuum): from 48 s (60 atoms, 15 k-points, bands at 29 k-points) to 2.0 min (72 atoms, 12 k-points, bands at 29 k-points) on 16 vCPUs, summing to 4.5 min.", "r²SCAN single point with band energies, 2 runs (12 atoms, 48 k-points, bands at 1 k-point): 9 s each on 4 vCPUs (Intel Xeon).", "HSE06 single point with band energies (12 atoms, 48 k-points, bands at 1 k-point): 11 s on 16 vCPUs (Intel Xeon).", "HSE06 single point, 2 runs (6 k-points, cell with vacuum): 40 s (48 atoms) and 72 s (36 atoms) on 16 vCPUs.", "Together these used 10 vCPU-hours.", "These runs were for 3 cuts of its faces together."]}}